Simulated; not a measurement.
{"formula": "AsSe2", "space_group": "C2", "property": "Seebeck coefficient against doping and temperature", "of": {"carriers": "electrons"}, "method": {"name": "Boltzmann equation at a constant relaxation time, on r²SCAN's bands with spin–orbit coupling and without rVV10", "program": "The DFT code and BoltzTraP2 26.3.1", "known_error": "In our only tests with gaps over 1 eV in r²SCAN, on three oxides and TiCoSb, whose gaps reach 2.2 eV, it fell short of all 14 measured coefficients, typically by a third. Our checks add no k-points between the lines that a note describes, so a value can occasionally be off by several times what they show, above all where many bands cross near an edge, as in a supercell."}, "notes": ["Each mass is that of one parabolic band with as many electrons and the same conductivity or Seebeck coefficient.", "The values without an axis are for grains of all orientations side by side. In so low a symmetry the axes are the conductivity's principal ones, which are found anew at each doping and temperature.", "While one sign of carrier conducts, the coefficient depends on how the relaxation time changes with energy, and not on its length. The second set of values has scattering in proportion to the density of states, which in doped crystals missed measurements by more, nearly always falling short, and sometimes had the wrong sign.", "The highest power factor is sought among the dopings of 10¹⁷ to 10²¹ per cm³ that give the coefficient the carriers' own sign, and leave the Fermi level within 0.5 eV of the gap.", "Doping only moves the Fermi level in the static crystal's bands, which is crude at 10²¹ per cm³. Phonon drag and polarons are left out, and whether the crystal can be so doped or so heated isn't calculated.", "The remaining notes are on the crystal's structure and ground state.", "The gap in r²SCAN+rVV10 is typically 20 to 30% too narrow, by our tests."], "caution": "Some of these results are doubtful; see the notes after them.", "values": {"net_doping_per_cm3": [1e+18, 1e+19, 1e+20, 1e+21], "seebeck_coefficient_microvolt_per_K": {"300 K": [-570, -372, -183, -62], "600 K": [-661, -463, -269, -105], "900 K": [-692, -514, -318, -135]}, "seebeck_coefficient_with_scattering_by_density_of_states_microvolt_per_K": {"300 K": [-526, -329, -149, -8], "600 K": [-607, -409, -214, -49], "900 K": [-625, -456, -260, -83]}, "seebeck_coefficient_by_axis_microvolt_per_K": {"best conducting": {"300 K": [-568, -371, -179, -67], "600 K": [-659, -461, -268, -110], "900 K": [-694, -516, -320, -137]}, "second": {"300 K": [-568, -371, -183, -47], "600 K": [-655, -457, -261, -87], "900 K": [-694, -499, -302, -118]}, "third": {"300 K": [-574, -377, -192, -69], "600 K": [-676, -478, -284, -117], "900 K": [-684, -529, -333, -148]}}, "conductivity_over_relaxation_time_1e18_per_ohm_m_s": {"300 K": [0.033, 0.33, 3.2, 27], "600 K": [0.029, 0.29, 2.9, 25], "900 K": [0.026, 0.26, 2.5, 22]}, "conductivity_over_relaxation_time_by_axis_1e18_per_ohm_m_s": {"best conducting": {"300 K": [0.047, 0.47, 4.5, 39], "600 K": [0.041, 0.41, 4.0, 36], "900 K": [0.036, 0.36, 3.5, 31]}, "second": {"300 K": [0.032, 0.32, 3.1, 24], "600 K": [0.029, 0.29, 2.8, 21], "900 K": [0.024, 0.24, 2.3, 18]}, "third": {"300 K": [0.019, 0.19, 1.8, 19], "600 K": [0.018, 0.18, 1.8, 17], "900 K": [0.018, 0.17, 1.7, 16]}}, "undoped_seebeck_coefficient_microvolt_per_K": {"600 K": 280, "900 K": 192}, "undoped_seebeck_coefficient_with_scattering_by_density_of_states_microvolt_per_K": {"600 K": 522, "900 K": 352}, "undoped_seebeck_coefficient_by_axis_microvolt_per_K": {"best conducting": {"600 K": 300, "900 K": 214}, "second": {"600 K": 738, "900 K": 483}, "third": {"600 K": -1068, "900 K": -754}}, "undoped_conductivity_over_relaxation_time_1e18_per_ohm_m_s": {"600 K": 5.2e-05, "900 K": 0.0055}, "undoped_conductivity_over_relaxation_time_by_axis_1e18_per_ohm_m_s": {"best conducting": {"600 K": 7.2e-05, "900 K": 0.0078}, "second": {"600 K": 6.3e-05, "900 K": 0.0065}, "third": {"600 K": 2.2e-05, "900 K": 0.0022}}, "undoped_carriers_of_each_sign_per_cm3": {"600 K": 680000000000000.0, "900 K": 8.3e+16}, "fermi_level_above_the_conduction_band_bottom_eV": {"300 K": [-0.11, -0.05, 0.03, 0.18], "600 K": [-0.27, -0.15, -0.02, 0.16], "900 K": [-0.46, -0.28, -0.1, 0.13]}, "conductivity_mass_in_electron_masses": {"300 K": [0.86, 0.87, 0.89, 1.0], "600 K": [0.96, 0.96, 0.98, 1.1], "900 K": [1.1, 1.1, 1.1, 1.3]}, "seebeck_mass_in_electron_masses": {"300 K": [1.8, 1.8, 1.8, 2.1], "600 K": [1.8, 1.8, 1.8, 1.9], "900 K": [1.8, 1.8, 1.8, 1.8]}, "highest_power_factor_over_relaxation_time_1e10_W_per_m_K2_s": {"300 K": 11, "600 K": 29, "900 K": 42}, "doping_at_that_power_factor_per_cm3": {"300 K": 2e+20, "600 K": 5e+20, "900 K": 6e+20}, "seebeck_coefficient_at_that_power_factor_microvolt_per_K": {"300 K": -149, "600 K": -143, "900 K": -169}, "gap_of_these_bands_eV": 1.27}, "structure": {"cell": {"a": 15.449, "b": 4.167, "c": 11.925, "beta": 124.1}, "sites": [["As", "4c", 0.1322, 0, 0.4403], ["As", "4c", 0.1841, 0.9133, 0.059], ["Se", "4c", 0.0333, 0.2789, 0.932], ["Se", "4c", 0.0916, 0.3678, 0.5662], ["Se", "4c", 0.168, 0.7924, 0.8515], ["Se", "4c", 0.2039, 0.3793, 0.3512]], "relaxed_in": "r²SCAN+rVV10", "starting_structure": "a calculated one from the Alexandria database"}, "ground_state": {"method": "r²SCAN+rVV10", "program": "dft", "energy_above_hull_meV_per_atom": 15, "magnetic_order": "none"}, "notes_on_the_results": {"notes": ["The undoped crystal's own electrons and holes change the coefficient by 10 μV/K or more up to 10¹⁸ per cm³ at 900 K, and the second set's often at heavier doping and lower temperature too. Those values hang on the gap, and on giving electrons and holes the same relaxation time. r²SCAN usually makes a gap too narrow. HSE06 gives these bands a gap of 1.72 eV.", "The bands have a gap of 1.27 eV, against a gap of 1.30 eV without spin–orbit coupling.", "Within 0.3 eV of their bottom, the conduction bands have minima at the zone-boundary point k = (1, 0, −0.5) (one valley), at a point near k = (0.81, 0.17, −0.45) (4 valleys, in one spin–orbit branch), at a point near k = (0.83, 0.19, −0.45) (4 valleys, in one spin–orbit branch, 0.02 eV higher), at a point near k = (1, 0.19, −0.5) (2 valleys, 0.13 eV higher) and further off at other points. Here k is in the reciprocal axes of the conventional cell. Valleys with a barrier of under 15 meV between them count as one. Where the coupling parts the spins, a valley that is named for a point may lie beside it. Where two bands cross, the interpolation can make the crossing look like a valley.", "The sums count the calculated bands' states within 1.2 eV of the band edges, with BoltzTraP2's limit on the Fermi function's argument (fd._FD_XMAX) set to 60. For the second set, our script finds the mean squared velocity at each energy in bins of 0.005 meV, on up to eight randomly shifted k-meshes.", "BoltzTraP2 interpolated the bands from 952 k-points that symmetry leaves distinct, and misses further points near the edges by about 1 meV. The crystal's lattice planes lie up to 9.9 Å apart, so each k-point near a band edge was put on a line of 12 across the zone, at right angles to those planes. As a check, the sums were repeated with lines of half as many, and with a Fourier series that is smoother from one line to the next, each time with other random shifts. That changes the given tables of Seebeck coefficients and conductivities by 1% or less, with a coefficient's size taken as at least 86 μV/K and at most 500.", "The undoped values hang on the gap, and the coefficient above all on the assumption that electrons and holes have the same relaxation time. At 600 and 900 K they hold only for a perfect crystal, since a real one's defects can outnumber so few carriers. At 300 K so few carriers cross the gap that they aren't given."]}, "run_times": {"this_property": ["r²SCAN single point, 2 runs (12 atoms): 17 s (36 k-points) and 41 s (120 k-points) on 4 vCPUs (AMD EPYC).", "r²SCAN single point with band energies (12 atoms, 36 k-points, bands at 84 k-points): 17 s on 16 vCPUs (AMD EPYC).", "r²SCAN single point with band energies, 3 runs (12 atoms, 36 k-points): from 14 s (bands at 15 k-points) to 24 s (bands at 36 k-points) on 4 vCPUs (AMD EPYC), summing to 53 s.", "r²SCAN+SOC single point with band energies, 8 runs (12 atoms, 36 k-points): from 49 s (bands at 33 k-points) to 5.2 min (bands at 160 k-points) on 16 vCPUs, summing to 23 min.", "BoltzTraP2, band interpolation and Boltzmann transport, 3 runs (12 atoms, 24 bands): from 81 s to 2.6 min (both of those: 952 irreducible k-points) on 4 vCPUs (AMD EPYC), summing to 6.1 min.", "BoltzTraP2, band interpolation and search for valleys (12 atoms, 24 bands, 478 irreducible k-points): 22 s on 4 vCPUs (AMD EPYC).", "Together these used 6.7 vCPU-hours."]}}